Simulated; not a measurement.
{"formula": "ZnCoP2O7", "space_group": "P2_1/c", "property": "Bader charges", "method": {"name": "r²SCAN+U (U = 2.3 eV on Co), with Bader's analysis of the density", "program": "our DFT code", "known_error": "In our tests on over 100 crystals, our DFT code's and VASP's mean charges of an element differed by 0.01 e in the median, and by about 0.3 e at most, in perchlorates, where our DFT code's match a calculation with all the electrons."}, "notes": ["Sites are numbered by element in the order of the structure's list, and are given only where an element's atoms differ by 0.05 e or more.", "A Bader charge is not an oxidation state: in a salt it's usually smaller, and in an alloy it also counts how the atoms share the space.", "Our own script averages the atoms' charges, and gives any maximum of the density on a bond between two like atoms of a non-metal or metalloid to those atoms.", "The remaining notes are on the crystal's structure and ground state.", "In our tests on oxides, the gap in r²SCAN with a U missed measured ones by 0.5 eV on average, and was about as often too wide as too narrow.", "r²SCAN+U can choose the wrong magnetic order, or give one to a crystal that really has none."], "caution": "The crystal's structure or ground state is in some doubt; see the notes after the results.", "values": {"mean_charges_e": {"Zn": 1.46, "Co": 1.51, "P": 3.89, "O": -1.54}, "charges_of_unlike_sites_e": {"O1": -1.52, "O2": -1.53, "O3": -1.52, "O4": -1.62, "O5": -1.51, "O6": -1.53, "O7": -1.52}, "mean_basin_volumes_Å3": {"Zn": 9.8, "Co": 9.7, "P": 2.7, "O": 13.7}}, "structure": {"cell": {"a": 6.991, "b": 8.36, "c": 9.011, "beta": 113.16}, "sites": [["Zn", "4e", 0.1947, 0.058, 0.3161], ["Co", "4e", 0.2685, 0.0737, 0.8926], ["P", "4e", 0.0321, 0.7236, 0.9681], ["P", "4e", 0.4385, 0.7318, 0.258], ["O", "4e", 0.0179, 0.0899, 0.6566], ["O", "4e", 0.0543, 0.6135, 0.3997], ["O", "4e", 0.1237, 0.2317, 0.4515], ["O", "4e", 0.2493, 0.6692, 0.0999], ["O", "4e", 0.3803, 0.2398, 0.2965], ["O", "4e", 0.385, 0.61, 0.8097], ["O", "4e", 0.474, 0.5985, 0.3818]], "relaxed_in": "r²SCAN+U (U = 2.3 eV on Co)", "starting_structure": "a calculated one from the Materials Project"}, "ground_state": {"method": "r²SCAN+U", "program": "our DFT code", "energy_above_hull_meV_per_atom": 0, "magnetic_order": "antiferromagnetic"}, "notes_on_the_results": {"notes": ["The remaining notes are on the crystal's structure and ground state.", "Learned potentials relaxed some other structures of this formula and put them higher, and DFT didn't calculate them, so one may still be lower."]}, "run_times": {"this_property": ["Our DFT code, r²SCAN+U single point with Bader charges (44 atoms, 72 k-points, spin-polarised): 1.8 min on 16 vCPUs (AMD EPYC)."]}}